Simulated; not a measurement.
{"formula": "CdIn2O4", "space_group": "Fd-3m", "property": "elastic stiffness", "method": {"name": "r²SCAN, from the stresses under strains of about 1% with the atoms relaxed, at 0 K", "program": "dft", "known_error": "In our tests of r²SCAN on semiconductors and insulators without moments, the bulk modulus was typically 6% from the measured one (167 crystals), and the shear modulus 4%, mostly too high (57)."}, "notes": ["The constants are the independent ones, in Voigt's notation.", "The first three moduli are a polycrystal's, as Hill's means of Reuss's and Voigt's bounds, and they give the sound speeds and the Debye temperature. The hydrostatic bulk modulus is a single crystal's, in the limit of zero pressure. The minimum conductivity is Cahill's estimate of what vibrations alone would carry in the same solid fully disordered, at high temperature, and isn't the crystal's.", "An elastically stable crystal can still have unstable vibrations.", "The remaining notes are on the crystal's structure and ground state.", "The gap of an oxide of Zn, Cd, In or tetravalent Sn in r²SCAN is often half the real one."], "structure": {"origin_choice": 2, "cell": {"a": 9.201}, "sites": [["Cd", "8a", 0.125, 0.125, 0.125], ["In", "16d", 0.5, 0.5, 0.5], ["O", "32e", 0.2631, 0.2631, 0.2631]], "relaxed_in": "r²SCAN", "starting_structure": "a measured one from the Crystallography Open Database"}, "values": {"bulk_modulus_GPa": 147, "shear_modulus_GPa": 47.7, "young_modulus_GPa": 129, "poisson_ratio": 0.35, "elastically_stable": true, "elastic_constants_GPa": {"C11": 188, "C12": 127, "C44": 64.1}, "density_g_per_cm3": 6.93, "hydrostatic_bulk_modulus_GPa": 147, "bulk_modulus_bounds_GPa": [147, 147], "shear_modulus_bounds_GPa": [44.6, 50.7], "universal_anisotropy_index": 0.68, "bulk_over_shear_modulus": 3.09, "young_moduli_along_x_y_z_GPa": [86.0, 86.0, 86.0], "linear_compressibilities_along_x_y_z_per_TPa": [2.26, 2.26, 2.26], "longitudinal_sound_speed_km_per_s": 5.52, "transverse_sound_speed_km_per_s": 2.62, "mean_sound_speed_km_per_s": 2.95, "debye_temperature_K": 365, "minimum_lattice_thermal_conductivity_W_per_m_K": 1.0}, "measured": ["Measured: density 6.92 g/cm³ (spinel, powder)."], "ground_state": {"method": "r²SCAN", "program": "dft", "energy_above_hull_meV_per_atom": 0, "magnetic_order": "none"}, "run_times": {"this_property": ["r²SCAN relaxation in a fixed cell for the elastic constants, 2 runs (14 atoms, 5×5×5 k-mesh): 5 s (1 step) and 19 s (3 steps) on 4 vCPUs.", "r²SCAN relaxation in a fixed cell for the elastic constants (14 atoms, 5×5×5 k-mesh, 3 steps): 6 s on 16 vCPUs (AMD EPYC).", "Together these used 3.2 vCPU-minutes."]}}